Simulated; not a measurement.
{"formula": "La2MnTiS6", "space_group": "P2_1/c", "property": "electric field gradients and quadrupole couplings", "method": {"name": "r²SCAN", "program": "dft", "known_error": "In our tests on 74 crystals, none a known magnet or with a U, 83 quadrupole couplings lay typically 10% from the measured ones, but small ones can be far off, and in four salts with nearly degenerate d orbitals Fe's Mössbauer splittings were mostly 1.6 to 3 times too large."}, "notes": ["The gradients are for atoms at rest. Vzz is the tensor's principal value of largest size. A coupling is the size of eQVzz/h, for the isotope's tabulated quadrupole moment Q (Stone, IAEA, INDC(NDS)-0833, 2021). A site's number counts its element's sites in the structure's order.", "The gradients are those of the magnetic state, whose order, uneven filling of the orbitals or slight distortion can give a site a gradient or an asymmetry that the structure's symmetry forbids. Where it makes a site's atoms differ, the largest is given. An NQR line leaves out the hyperfine field of that order, which would split it.", "The remaining notes are on the crystal's structure and ground state.", "r²SCAN can choose the wrong magnetic order, or give one to a crystal that really has none."], "caution": "Some of these results are doubtful; see the notes after them.", "values": {"sites": {"La": {"Vzz_1e21_V_per_m2": -7.13, "asymmetry": 0.43, "isotope": "139La", "quadrupole_coupling_size_MHz": 35.5, "highest_NQR_line_MHz": 7.47}, "Mn": {"Vzz_1e21_V_per_m2": 2.42, "asymmetry": 0.66, "Vzz_axis": "at 89° to its shortest bond (to S)", "isotope": "55Mn", "quadrupole_coupling_size_MHz": 19.3, "highest_NQR_line_MHz": 5.4}, "Ti": {"Vzz_1e21_V_per_m2": 2.05, "asymmetry": 0.21, "isotope": "49Ti", "quadrupole_coupling_size_MHz": 12.3, "highest_NQR_line_MHz": 2.62}, "S1": {"Vzz_1e21_V_per_m2": 3.16, "asymmetry": 0.93, "isotope": "33S", "quadrupole_coupling_size_MHz": 5.31, "highest_NQR_line_MHz": 3.01}, "S2": {"Vzz_1e21_V_per_m2": 4.08, "asymmetry": 0.85, "isotope": "33S", "quadrupole_coupling_size_MHz": 6.85, "highest_NQR_line_MHz": 3.81}, "S3": {"Vzz_1e21_V_per_m2": 2.97, "asymmetry": 0.68, "isotope": "33S", "quadrupole_coupling_size_MHz": 4.99, "highest_NQR_line_MHz": 2.68}}}, "structure": {"cell": {"a": 6.456, "b": 7.115, "c": 11.352, "beta": 124.31}, "sites": [["La", "4e", 0.2149, 0.0964, 0.7488], ["Mn", "2a", 0, 0, 0], ["Ti", "2d", 0.5, 0, 0.5], ["S", "4e", 0.1386, 0.1827, 0.4495], ["S", "4e", 0.2716, 0.6971, 0.448], ["S", "4e", 0.3586, 0.0215, 0.2532]], "relaxed_in": "r²SCAN", "starting_structure": "a calculated one from the Alexandria database"}, "ground_state": {"method": "r²SCAN", "program": "dft", "energy_above_hull_meV_per_atom": 0, "magnetic_order": "antiferromagnetic"}, "notes_on_the_results": {"notes": ["By Löwdin's projections, Mn's d orbitals hold 5.35 electrons, and dxy + dx²−y² − (dxz + dyz)/2 − dz² is +0.03, with z along the axis of Vzz. These counts move charge from anions to cations, so they compare only between sites with like neighbours, and to about 0.03 electron. A positive imbalance makes Vzz more positive, but uneven p orbitals, which aren't counted, often outweigh it.", "Where the asymmetry is near 1, Vzz's sign and axis say little.", "The remaining notes are on the crystal's structure and ground state.", "Without a U, the gap in r²SCAN of a compound with moments on an open d shell can be several times too narrow."]}, "run_times": {"this_property": ["r²SCAN single point with electric field gradients (40 atoms, 48 k-points, spin-polarised): 51 s on 16 vCPUs (AMD EPYC).", "r²SCAN single point (40 atoms, 48 k-points, spin-polarised): 71 s on 16 vCPUs (AMD EPYC).", "Together these used 33 vCPU-minutes."]}}